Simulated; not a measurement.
{"formula": "Sc(OH)3", "space_group": "R-3", "property": "refractive index and optical absorption", "method": {"name": "r²SCAN by independent particles, moved to HSE06's gap, without excitons, local fields, phonons or spin–orbit coupling", "program": "dft", "known_error": "In our tests on 54 crystals with direct gaps over 1.2 eV, it missed the refractive index measured below the gap by 3% on average, while Abbe numbers were about a quarter too high, and absorption near the edge was often only half the measured."}, "notes": ["The onsets share the error of HSE06's gap. In our tests on 19 crystals other than halides to which it gave over 6 eV, HSE06 missed the measured gap, mostly an edge of absorption, by 0.65 eV on average, and was usually too narrow.", "Coordinates of k are in the reciprocal axes of the conventional cell.", "The remaining notes are on the crystal's structure and ground state.", "The gap in r²SCAN is typically 20 to 30% too narrow, by our tests."], "structure": {"cell": {"a": 11.159, "c": 6.752}, "sites": [["Sc", "3a", 0, 0, 0], ["Sc", "9e", 0.5, 0, 0], ["O", "18f", 0.0106, 0.161, 0.1797], ["O", "18f", 0.0508, 0.2744, 0.5979], ["H", "18f", 0.0242, 0.6005, 0.6515], ["H", "18f", 0.0723, 0.8829, 0.735]], "relaxed_in": "r²SCAN", "starting_structure": "a calculated one from the Materials Project"}, "values": {"refractive_index_at_long_wavelengths": 1.7, "electronic_permittivity": 2.88, "refractive_index_at_589_nm": 1.72, "refractive_index_at_589_nm_by_polarisation": {"across c": 1.71, "along c": 1.72}, "birefringence_at_long_wavelengths": 0.006, "birefringence_at_589_nm": 0.006, "abbe_number": 54, "onset_of_direct_absorption_at_1_per_μm_eV": 7.27, "onset_above_band_gap_eV": 0.11, "onset_of_direct_absorption_at_10_per_μm_eV": 7.37, "direct_absorption_at_589_nm_per_μm": 0, "efficiency_of_an_ideal_solar_cell_0.5_μm_thick_by_direct_absorption_percent": 0.0}, "ground_state": {"method": "r²SCAN", "program": "dft", "energy_above_hull_meV_per_atom": 0, "magnetic_order": "none"}, "notes_on_the_results": {"notes": ["Every transition is moved up by 1.49 eV, which makes the least direct gap 7.22 eV, as in HSE06. The band gap in HSE06 is 7.16 eV, and without phonons nothing is absorbed between the two.", "The transition across r²SCAN's least direct gap, at the zone-boundary point k = (0, 1, 0.5), is weak: its Kane energy 2|p|²/m is 0.36 eV, as a mean over polarisations (0.48 across c and 0.13 along c). Several states lie at each end, and the Kane energy is summed over those at one end. The first transition at that point whose mean Kane energy is 1 eV or more lies 0.23 eV higher.", "The polarisations' onsets lie close together: their spread, from where one reaches 1 per μm to where all do, is 0.06 eV.", "Up to 14 eV, the mean ε₂, smoothed by 0.1 eV, has peaks of 4.6 at 7.9 eV and 4.2 at 10.9 eV."]}, "run_times": {"this_property": ["HSE06 single point with band energies (28 atoms, 3×3×3 k-mesh, bands at 4 k-points): 16 s on 16 vCPUs (Intel Xeon).", "r²SCAN single point with independent-particle optics (28 atoms, 4×4×4 k-mesh, 151 bands, k·p interpolation between the k-points): 1.8 min on 4 vCPUs (Intel Xeon).", "r²SCAN single point with independent-particle optics (28 atoms, 4×4×4 k-mesh, 1 k-point for the optics, 67 empty bands): 26 s on 4 vCPUs (Intel Xeon).", "Together these used 13 vCPU-minutes."]}}